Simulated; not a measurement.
{"series": "Permittivity and gap: perovskite AZrO₃ with 6 Sn for Zr in 8 formula units, with its cations in a quasi-random order, stress-free", "what_changes": "A", "about": "These values are gathered from the members' own records, and the series may have further members that aren't given here. A pair of members is compared in the methods that have both. The methods disagree on it if two put it in opposite orders, each by more than any stated margin, and it's otherwise too close to tell if one is within that margin. Signs are counted likewise. A percentage is null where the mean size is within the margin. Agreement between methods doesn't show that they're right.", "quantities": [{"quantity": "1000 over the mean static permittivity", "methods_and_checks": ["DFT in VASP at 0 K, in small ordered cells, from structures that the learned potential PET-MAD proposed. Each functional has its own relaxations. A ferroelectric cell's permittivity is that of one frozen domain. So a dopant or strain that makes it more polar can lower it here, and yet raise it at room temperature, by bringing the Curie point nearer. No such permittivity has a check against measurements. Of the checks against measurements that bear on such cells, r²SCAN+rVV10 passed 2 and missed 1, as the members' records say. It missed the check of changes with doping and alloying. A doped cell is one arrangement in one shape of cell, either of which can decide the sign of a change."], "members": [{"member": "Ba", "note": "As the cell repeats, its remaining Zr atoms form endless rows of sites under 4 Å apart. Its own record lists a doubt.", "r²SCAN+rVV10": 46.7, "PBEsol": 38.8, "LDA": 41.4}, {"member": "Sr", "note": "As the cell repeats, its remaining Zr atoms form endless rows of sites under 4 Å apart.", "r²SCAN+rVV10": 53.5, "PBEsol": 50.2, "LDA": 54.3}], "agreement": {"margin": 0.6, "all methods": {"on_each_member's_sign": {"agree": 2, "disagree": 0}, "on_each_pair's_order": {"agree": 1, "disagree": 0}}, "PBEsol against r²SCAN+rVV10": {"on_each_member's_sign": {"agree": 2, "disagree": 0}, "on_each_pair's_order": {"agree": 1, "disagree": 0}, "mean_difference": -5.6, "mean_absolute_difference_as_percent_of_the_mean_size": 11.2, "mean_absolute_difference_in_changes_between_members_as_percent_of_their_mean_size": 67.6}, "LDA against r²SCAN+rVV10": {"on_each_member's_sign": {"agree": 2, "disagree": 0}, "on_each_pair's_order": {"agree": 1, "disagree": 0}, "mean_difference": -2.25, "mean_absolute_difference_as_percent_of_the_mean_size": 6.1, "mean_absolute_difference_in_changes_between_members_as_percent_of_their_mean_size": 89.7}}}, {"quantity": "the permittivity between fields of ±1 MV/cm along the most polarisable axis", "methods_and_checks": ["DFT in VASP at 0 K, in small ordered cells, from structures that the learned potential PET-MAD proposed. Each functional has its own relaxations. For such cells it has no check against measurements. A doped cell is one arrangement in one shape of cell, either of which can decide the sign of a change."], "members": [{"member": "Ba", "note": "As the cell repeats, its remaining Zr atoms form endless rows of sites under 4 Å apart. Its own record lists a doubt.", "r²SCAN+rVV10": 22.3, "PBEsol": 26.5, "LDA": 24.8}, {"member": "Sr", "note": "As the cell repeats, its remaining Zr atoms form endless rows of sites under 4 Å apart.", "r²SCAN+rVV10": 19.6, "PBEsol": 21.4, "LDA": 19.8}], "agreement": {"margin": 0.7, "all methods": {"on_each_member's_sign": {"agree": 2, "disagree": 0}, "on_each_pair's_order": {"agree": 1, "disagree": 0}}, "PBEsol against r²SCAN+rVV10": {"on_each_member's_sign": {"agree": 2, "disagree": 0}, "on_each_pair's_order": {"agree": 1, "disagree": 0}, "mean_difference": 3.0, "mean_absolute_difference_as_percent_of_the_mean_size": 14.3, "mean_absolute_difference_in_changes_between_members_as_percent_of_their_mean_size": 88.9}, "LDA against r²SCAN+rVV10": {"on_each_member's_sign": {"agree": 2, "disagree": 0}, "on_each_pair's_order": {"agree": 1, "disagree": 0}, "mean_difference": 1.35, "mean_absolute_difference_as_percent_of_the_mean_size": 6.4, "mean_absolute_difference_in_changes_between_members_as_percent_of_their_mean_size": 85.2}}}, {"quantity": "the gap, in eV", "methods_and_checks": ["DFT in VASP at 0 K, in small ordered cells, from structures that the learned potential PET-MAD proposed. Each functional has its own relaxations, but for the hybrids and any G₀W₀, which are on the r²SCAN+rVV10 structures. Of the checks against measurements that bear on such cells, HSE06 passed 1 and missed none, as the members' records say. A doped cell is one arrangement in one shape of cell, either of which can decide the sign of a change."], "members": [{"member": "Ba", "note": "As the cell repeats, its remaining Zr atoms form endless rows of sites under 4 Å apart. Its own record lists a doubt.", "r²SCAN+rVV10": 2.76, "PBEsol": 2.05, "LDA": 2.34, "HSE06": 3.75, "dielectric-dependent hybrid": 4.1}, {"member": "Sr", "note": "As the cell repeats, its remaining Zr atoms form endless rows of sites under 4 Å apart.", "r²SCAN+rVV10": 3.33, "PBEsol": 2.6, "LDA": 2.86, "HSE06": 4.33, "dielectric-dependent hybrid": 4.85}], "agreement": {"margin": 0.02, "all methods": {"on_each_member's_sign": {"agree": 2, "disagree": 0}, "on_each_pair's_order": {"agree": 1, "disagree": 0}}, "PBEsol against r²SCAN+rVV10": {"on_each_member's_sign": {"agree": 2, "disagree": 0}, "on_each_pair's_order": {"agree": 1, "disagree": 0}, "mean_difference": -0.72, "mean_absolute_difference_as_percent_of_the_mean_size": 23.6, "mean_absolute_difference_in_changes_between_members_as_percent_of_their_mean_size": 3.5}, "LDA against r²SCAN+rVV10": {"on_each_member's_sign": {"agree": 2, "disagree": 0}, "on_each_pair's_order": {"agree": 1, "disagree": 0}, "mean_difference": -0.445, "mean_absolute_difference_as_percent_of_the_mean_size": 14.6, "mean_absolute_difference_in_changes_between_members_as_percent_of_their_mean_size": 8.8}, "HSE06 against r²SCAN+rVV10": {"on_each_member's_sign": {"agree": 2, "disagree": 0}, "on_each_pair's_order": {"agree": 1, "disagree": 0}, "mean_difference": 0.995, "mean_absolute_difference_as_percent_of_the_mean_size": 32.7, "mean_absolute_difference_in_changes_between_members_as_percent_of_their_mean_size": 1.8}, "dielectric-dependent hybrid against r²SCAN+rVV10": {"on_each_member's_sign": {"agree": 2, "disagree": 0}, "on_each_pair's_order": {"agree": 1, "disagree": 0}, "mean_difference": 1.43, "mean_absolute_difference_as_percent_of_the_mean_size": 47.0, "mean_absolute_difference_in_changes_between_members_as_percent_of_their_mean_size": 31.6}}}]}